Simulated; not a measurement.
{"material": "amorphous Si₄O₅N₂", "defect": "Ga in place of Si", "method": "These results are calculated by density functional theory, in the hybrid HSE06 unless a key names another functional. The film is modelled by 6 periodic cells, with no surface, which were chosen from 32 for a low energy, a wide gap and few dangling bonds. First learned NEP potentials quenched them from the melt at about 4 K/ps and a chosen density, with springs against gas molecules, and the learned PET-MAD-S 1.6 annealed those. r²SCAN then aged each by keeping whichever of over 100 local disturbances lowered it, and r²SCAN+rVV10 relaxed it to zero stress. Plain r²SCAN then relaxed its atoms once more. Each site is a random Si atom of a cell. The film only relaxes about the defect, and isn't melted or annealed with it, so an impurity that was there during growth may be bonded otherwise. Our plane-wave PAW DFT code relaxed each charge at fixed volume and spin, first in r²SCAN (500 eV) from distorted starts and from the neighbouring charges' structures, and then in HSE06 (450 eV) from the best of those, at the k-point (¼, ¼, ¼), with Γ too for the band edges. Spin–orbit coupling and zero-point motion are left out. Charged cells have Kumagai and Oba's correction, and vertical levels that of Gake et al., both in our own code, with the film's dielectric constants from perturbation theory in r²SCAN, at Γ in one to three of its cells.", "known_error": "In our tests, mostly on vacancies, H and main-group guests in oxides and nitrides, a site's thermodynamic level in HSE06 moved by 0.05 eV in VASP at the same structures (root mean square), by 0.2 in a cell four times as large, and by 0.2 with 60% more starts, which moved a mean of six sites by 0.1. Most hardly moved, and a few by 1 eV or more. Those starts moved HSE06's vertical levels by 0.4 eV, and formation energies in both HSE06 and r²SCAN by 0.2, apart from two sites in Si₃N₄. Where we compared them, HSE06's gaps of such cells lay from about 1.5 eV under measured ones (SiO₂ and AlN) to about 1 over (Nb₂O₅), so whether a level near an edge is in a real film's gap isn't settled.", "check_against_measurements": "We found no measured level of an identified defect in an amorphous nitride. In HSE06, eleven vertical levels in amorphous oxides were 0.9 eV from measured absorption, photoemission and detrapping energies (root mean square), which misses our bar of 0.6, though an absorption also has the attraction that these leave out. The error in a change was 1.2 eV, against 2.1 for predicting none. HSE06's thermodynamic levels in two silicate glasses failed against redox potentials in melts: under 80% of pairs were in order, and changes were worse than predicting none. A melt compensates each charge and these cells don't, and the errors follow the defect's charge, by about 1 eV for each unit.", "warnings": ["Some of these results are doubtful; see the notes after them."], "definitions": "A level is the Fermi level at which two relaxed charges are equal in energy, whatever barrier lies between them. A vertical level keeps the atoms of its first charge, and has no attraction between electron and hole. Each method's edges are its own highest filled and lowest empty levels of the same cell with nothing added. They can be tail states, and they and the film's own traps can lie on the miscoordinated atoms that a fast quench leaves. U is the level at which a charge gains an electron less that at which it loses one. It is given only at sites where every carrier is on or beside the defect, and the spin on the Ga changes in both steps with no bond between anions made or broken, so its mean needn't be the difference of the mean levels. A carrier counts as spread if under about half of it lies in a sphere of 15 atoms' volume. So small a cell can't hold a shallow, hydrogen-like state. A state with no unpaired electron is spin-restricted. Each method has its own state of each charge, which is the lowest that it found, except that one with a spread carrier has to be 0.7 eV lower to count, and one with a carrier trapped elsewhere 0.5 eV. Charges that weren't tried can be lower, as the film itself can trap further carriers. A bond is any contact within 0.45 Å of the covalent radii's sum that no third atom bridges at over 80°. Formation energies have the Fermi level at the method's own valence edge, and exchange atoms with α-Ga and Si. They leave out what the glass itself gained, where undoing the defect shows a gain. If the Ga held all the change, its formal valence would be the charge plus 4.", "charges_tried": ["0", "−1", "−2"], "charges_left_out_as_too_large_for_the_cell": ["−3"], "sites": 6, "levels": [{"charges": "0/−1", "above_valence_edge_in_hse06_ev": {"mean": 0.88, "standard_deviation": 0.35, "sites": 6}, "below_conduction_edge_in_hse06_ev": {"mean": 4.57, "standard_deviation": 0.45, "sites": 6}, "above_valence_edge_by_site_in_hse06_ev": [0.9, 0.59, 0.81, 1.55, 0.85, 0.59], "above_valence_edge_where_all_carriers_are_on_or_beside_the_defect_in_hse06_ev": {"mean": 0.9, "sites": 1}, "above_valence_edge_in_r2scan_ev": {"mean": 0.36, "standard_deviation": 0.34, "sites": 5}, "notes_on_hse06": ["At 5 of the 6 sites a carrier lies mainly on the film's atoms beyond the defect's first neighbours at charge 0, in a trap that the film has anyway or that the defect made.", "At 1 of the 6 sites the spin changes on the atoms beside the Ga, and hardly on the Ga itself."]}, {"charges": "−1/−2", "above_valence_edge_in_hse06_ev": {"mean": 5.39, "standard_deviation": 1.07, "sites": 6}, "below_conduction_edge_in_hse06_ev": {"mean": 0.07, "standard_deviation": 0.83, "sites": 6}, "above_valence_edge_by_site_in_hse06_ev": [6.85, 5.61, 3.72, 6.12, 5.08, 4.95], "above_valence_edge_where_all_carriers_are_on_or_beside_the_defect_in_hse06_ev": {"mean": 6.19, "standard_deviation": 0.62, "sites": 3}, "above_valence_edge_in_r2scan_ev": {"mean": 4.59, "standard_deviation": 1.06, "sites": 6}, "notes_on_hse06": ["At 3 of the 6 sites it lies above the conduction edge, so charge −2 is at best metastable.", "At 3 of the 6 sites a carrier lies mainly on the film's atoms beyond the defect's first neighbours at charge −2, in a trap that the film has anyway or that the defect made."]}], "vertical_levels": [{"from_charge": "0", "to_charge": "−1", "above_valence_edge_in_hse06_ev": {"mean": 2.16, "sites": 1}, "below_conduction_edge_in_hse06_ev": {"mean": 3.79, "sites": 1}, "above_valence_edge_by_site_in_hse06_ev": [2.16, null, null, null, null, null], "notes_on_hse06": ["At 5 of the 6 sites there is no value, as a carrier lay away from the defect, the orbital nearest the gap wasn't the defect's, the changed state wasn't found on it, or a calculation failed. The mean leaves such sites out."]}, {"from_charge": "−2", "to_charge": "−1", "above_valence_edge_in_hse06_ev": {"mean": 3.41, "standard_deviation": 0.09, "sites": 3}, "below_conduction_edge_in_hse06_ev": {"mean": 2.21, "standard_deviation": 0.4, "sites": 3}, "above_valence_edge_by_site_in_hse06_ev": [3.31, 3.48, null, 3.44, null, null], "notes_on_hse06": ["At 3 of the 6 sites there is no value, as a carrier lay away from the defect, the orbital nearest the gap wasn't the defect's, the changed state wasn't found on it, or a calculation failed. The mean leaves such sites out."]}], "states_in_hse06": [{"charge": "0", "sites_by_where_its_carriers_lie": {"some trapped elsewhere in the film": 5, "on or beside the defect": 1}, "sites_where_it_is_the_lowest_of_the_charges_tried_somewhere_in_the_gap": 6, "sites_by_unpaired_electrons": {"1": 6}, "sites_by_element_with_most_spin": {"N": 6}, "the_guests_spin_and_bonds_are_of": "the 1 of these sites with no carrier elsewhere", "spin_on_the_added_Ga_where_the_state_has_unpaired_electrons": {"mean": 0.0, "sites": 1}, "bonds_of_the_added_Ga": {"O": {"mean_number": 3.0, "mean_length_angstrom": 1.8}, "N": {"mean_number": 1.0, "mean_length_angstrom": 2.1}}, "formation_energy_in_r2scan_ev": {"mean": 4.15, "standard_deviation": 0.46, "sites": 5}}, {"charge": "−1", "sites_where_it_is_the_lowest_of_the_charges_tried_somewhere_in_the_gap": 6, "sites_by_unpaired_electrons": {"0": 6}, "bonds_of_the_added_Ga": {"O": {"mean_number": 3.0, "mean_length_angstrom": 1.81}, "N": {"mean_number": 1.0, "mean_length_angstrom": 1.94}}, "formation_energy_in_r2scan_ev": {"mean": 4.77, "standard_deviation": 0.93, "sites": 6}}, {"charge": "−2", "sites_by_where_its_carriers_lie": {"on or beside the defect": 3, "some trapped elsewhere in the film": 3}, "sites_where_it_is_the_lowest_of_the_charges_tried_somewhere_in_the_gap": 3, "sites_by_unpaired_electrons": {"1": 6}, "sites_by_element_with_most_spin": {"Ga": 3, "Si": 3}, "the_guests_spin_and_bonds_are_of": "the 3 of these sites with no carrier elsewhere", "spin_on_the_added_Ga_where_the_state_has_unpaired_electrons": {"mean": 0.52, "standard_deviation": 0.13, "sites": 3}, "bonds_of_the_added_Ga": {"O": {"mean_number": 3.0, "mean_length_angstrom": 1.86}}, "formation_energy_in_r2scan_ev": {"mean": 9.37, "standard_deviation": 1.64, "sites": 6}}], "film": {"cells": 6, "atoms_in_a_cell": {"N": 20, "O": 50, "Si": 40}, "atoms_of_all_its_cells_by_number_of_bonds_in_r2scan": {"N": {"2": 3, "3": 117}, "O": {"2": 298, "3": 2}, "Si": {"3": 1, "4": 239}}, "density_in_r2scan_rvv10_g_per_cm3": 2.5, "static_dielectric_constant_in_r2scan": 4.69, "electronic_dielectric_constant_in_r2scan": 2.55, "gap_in_hse06_ev": 5.45, "gap_in_r2scan_ev": 4.48, "cells_found_to_trap_one_hole_stably_with_nothing_added_in_hse06": "6 of 6", "level_of_that_hole_above_valence_edge_in_hse06_ev": {"mean": 0.21, "standard_deviation": 0.18, "sites": 6}, "cells_found_to_trap_one_electron_stably_with_nothing_added_in_hse06": "6 of 6", "level_of_that_electron_above_valence_edge_in_hse06_ev": {"mean": 4.62, "standard_deviation": 0.86, "sites": 6}}, "notes_on_the_results": {"warnings": ["HSE06 often shares a hole between two O in silica, as at five of our six sites of Al there, where spin resonance finds it on one."]}, "run_times": ["a batch of r²SCAN relaxations in our DFT code, 70 runs (110 atoms): 12 to 650 s each on 16 vCPUs (AMD EPYC, Intel Xeon).", "a batch of r²SCAN single points in our DFT code, 6 runs (110 atoms): 8 to 16 s each on 16 vCPUs (AMD EPYC).", "a batch of HSE06 relaxations in our DFT code, 31 runs (110 atoms): 59 to 1,907 s each on 16 vCPUs (AMD EPYC, Intel Xeon).", "a batch of HSE06 single points in our DFT code, 9 runs (110 atoms): 26 to 170 s each on 16 vCPUs (AMD EPYC)."]}